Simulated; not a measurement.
{"formula": "La3AgFe4O12", "space_group": "Pm", "property": "altermagnetism and spin splitting", "method": {"name": "r²SCAN+U (U = 2.5 eV on Fe)", "program": "dft", "known_error": "Its classing of a given order agreed with a second analysis for all 137 antiferromagnets in our tests, so it is as sure as the calculated order and structure."}, "notes": ["The remaining notes are on the crystal's structure and ground state.", "r²SCAN+U can choose the wrong magnetic order, or give one to a crystal that really has none."], "caution": "Some of these results are doubtful; see the notes after them.", "values": {"is_altermagnet": false, "largest_spin_moment_within_a_sphere_μB": 3.7, "best_other_order_less_best_altermagnet_meV_per_magnetic_atom": -0.3}, "structure": {"cell": {"a": 5.466, "b": 7.767, "c": 5.517, "beta": 89.45}, "sites": [["Ag", "1a", 0.0078, 0, 0.0077], ["La", "1a", 0.4984, 0, 0.4958], ["La", "1b", 0.0266, 0.5, 0.9984], ["La", "1b", 0.5218, 0.5, 0.4993], ["Fe", "2c", 0.01, 0.2434, 0.5065], ["Fe", "2c", 0.5144, 0.2431, -0.0019], ["O", "1a", 0.0052, 0, 0.5709], ["O", "1a", 0.5341, 0, 0.9364], ["O", "1b", 0.0211, 0.5, 0.4398], ["O", "1b", 0.4945, 0.5, 0.0587], ["O", "2c", 0.2512, 0.2201, 0.2448], ["O", "2c", 0.2816, 0.283, 0.7327], ["O", "2c", 0.7344, 0.2339, 0.2806], ["O", "2c", 0.7739, 0.2988, 0.7627]], "relaxed_in": "r²SCAN+U (U = 2.5 eV on Fe)", "starting_structure": "a calculated one from the Alexandria database"}, "ground_state": {"method": "r²SCAN+U", "program": "dft", "energy_above_hull_meV_per_atom": 58, "magnetic_order": "antiferromagnetic"}, "notes_on_the_results": {"notes": ["In the calculated order, spins are opposed in all of the Fe2–Fe2 pairs at 3.78 Å and in all of the Fe1–Fe1 pairs at 3.78 Å. An element's sites are numbered as they come in the structure. The real crystal's pattern can be another.", "It isn't an altermagnet, since a translation takes one spin's atoms to the other's, which makes the two spins' bands the same at every k-point. Of the orders that were searched, the best altermagnet lies within 4 meV per Fe of it, which is too close to rank.", "The remaining notes are on the crystal's structure and ground state.", "The ground state's Fermi level lies about 0.3 eV below a gap of about 1.3 eV, with 4 holes between them for every 40 atoms.", "The crystal comes out as a metal with its U, which suits insulators: a U favours moments, and an order of charges or orbitals that would open a gap can be missed."]}}